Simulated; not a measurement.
{"formula": "La6NiAg", "space_group": "I4/mmm", "property": "plasma frequency and Fermi velocity", "method": {"name": "r²SCAN", "program": "The DFT code and BoltzTraP2 26.3.1", "known_error": "In our tests on 28 metals, its plasma frequencies missed the measured ones by 13% in the median and were mostly too high, most of all in the magnets Fe and FeSn, at 1.7 and 2.6 times the measured."}, "notes": ["BoltzTraP2 interpolated the bands from 1881 irreducible k-points. The sums over the Fermi surface are at 300 K, without spin–orbit coupling. The plasma frequency is Drude's, unscreened. All electrons are taken to have one mean free path λ, which isn't calculated. Correlations that make electrons heavier are left out.", "These are the figures of the magnetic order that is given, and can change much with that order.", "The remaining notes are on the crystal's structure and ground state.", "r²SCAN can give a metal moments that are too large, or that the real one lacks, and can choose the wrong order."], "values": {"plasma_frequency_eV": 2.68, "rms_fermi_velocity_1e5_m_per_s": 2.65, "resistivity_times_mean_free_path_1e-16_ohm_m2": 20.2, "lowest_plasma_frequency_eV": 1.46, "highest_plasma_frequency_eV": 3.11, "resistivity_times_mean_free_path_along_best_axis_1e-16_ohm_m2": 15.5, "resistivity_times_mean_free_path_along_worst_axis_1e-16_ohm_m2": 51.2}, "structure": {"cell": {"a": 5.324, "c": 17.857}, "sites": [["La", "4e", 0, 0, 0.2504], ["La", "8g", 0, 0.5, 0.0994], ["Ni", "2a", 0, 0, 0], ["Ag", "2b", 0, 0, 0.5]], "relaxed_in": "r²SCAN", "starting_structure": "a calculated one from the Alexandria database"}, "ground_state": {"method": "r²SCAN", "program": "dft", "energy_above_hull_meV_per_atom": 60, "magnetic_order": "antiferromagnetic"}, "notes_on_the_results": {"notes": ["The plasma frequency is 3.11 eV in the ab plane and 1.46 along c, with a root mean square of 2.68. On their own k-mesh, these sums have 1.24 states per eV and atom at the Fermi level.", "The resistivity times λ is 15.5 × 10⁻¹⁶ Ω m² in the ab plane and 51.2 along c, with a harmonic mean of 20.2.", "The remaining notes are on the crystal's structure and ground state.", "The crystal's relaxation began in space group C2/m with 8 atoms in the primitive cell, and ended within 0.03 Å of the higher symmetry of space group I4/mmm."]}, "run_times": {"this_property": ["r²SCAN single point with band energies, 15 runs (16 atoms, 196 k-points, spin-polarised): from 26 s (bands at 26 k-points) to 4.5 min (bands at 470 k-points) on 16 vCPUs, summing to 38 min.", "BoltzTraP2, band interpolation and Boltzmann transport, 6 runs (16 atoms, 26 bands): from 4 s (26 irreducible k-points) to 41 s (1,881 irreducible k-points) on 4 vCPUs (AMD EPYC), summing to 69 s.", "Together these used 10 vCPU-hours."]}}